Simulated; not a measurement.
{"formula": "Pb2ZrTiO6", "space_group": "R3m", "property": "point defect", "of": {"defect": "Cr on Ti's site"}, "method": {"name": "HSE06 supercell at one k-point, with the atoms relaxed from where r²SCAN left them after a search in PBEsol, and corrected for its size", "program": "VASP 6.6.1, with our DFT code for the band gap and the permittivities, and pydefect 0.10.1 for the correction", "known_error": "Twelve levels of V to Ni in five semiconductors, none an oxide or halide, lay 0.2 eV too near the valence band on average and up to 0.75; those tests had no relaxation in the hybrid. This method failed a later check on 3d metals on a host atom's site, though it would have passed without the cases in Ge. It missed 10 of 29 measured levels, and we allowed at most a fifth. With each missed one put at a band edge, it was off by 22% of the gap on average, and a guess of mid-gap by 22%. That leaves out 16 more, which it hadn't settled or hadn't been run for. Of the 14 in hosts other than Ge it missed 1, and was off by 9%, against that guess's 22%."}, "notes": ["Charges from +2 to −2 were calculated, in a supercell of 60 atoms whose images lie 10.0 Å apart. There, at one mean-value k-point, away from Γ, VASP relaxed 31 defect structures with PBEsol, and then, with r²SCAN, the best at each charge that the defect held. A relaxation stops, often at its first step in the second functional, once it is predicted to gain under 4 meV more in the first or 8 meV in the second, and that gain is counted. One that runs out of steps may have up to 50 meV left. The size correction (after Kumagai and Oba) uses a static permittivity of 30 to 171 by axis.", "Where Cr has a partly filled d or f shell, its levels are less sure, since its starting structures and spins come from semilocal functionals, and a hybrid too can misplace such a shell.", "Only the nearest neighbours are listed, so longer bonds may be left out.", "The remaining notes are on the crystal's structure and ground state.", "In a wide-gap oxide of Ti, V, Nb, Ta, Mo or W, the gap in r²SCAN is typically 0 to 15% below the measured edge of absorption, by our tests."], "caution": "Some of these results are doubtful; see the notes after them.", "values": {"stable_charges": null, "transition_levels": null}, "structure": {"cell": {"a": 5.735, "c": 14.245}, "sites": [["Pb", "3a", 0, 0, 0], ["Pb", "3a", 0, 0, 0.4975], ["Zr", "3a", 0, 0, 0.7296], ["Ti", "3a", 0, 0, 0.2297], ["O", "9b", 0.1667, 0.8333, 0.2936], ["O", "9b", 0.1768, 0.8232, 0.7987]], "relaxed_in": "r²SCAN", "starting_structure": "a calculated one from the Materials Project"}, "ground_state": {"method": "r²SCAN", "program": "our DFT code", "energy_above_hull_meV_per_atom": 31, "magnetic_order": "none"}, "notes_on_the_results": {"notes": ["The defect's levels aren't settled, since at a charge of −2 a run didn't finish or didn't settle. The study goes on without counting those runs of the defect, so none of the numbers below is settled. That leaves no calculated state at a charge of −2, though one there may be stable. It may lie far lower, so any formation energy below may be far too high, and any charge beyond those that were calculated is a guess.", "VASP then relaxed the perfect cell and four of the defect's structures in HSE06, on the same lattice. The perfect cell's atoms moved by up to 0.03 Å, which gained 0.04 eV, and the defect's structures were given the same moves beforehand. The valence-band top is the perfect cell's highest level, moved by r²SCAN's step from its k-point to the true top. The gap of 3.90 eV is HSE06's by our DFT code on r²SCAN's structure, plus the 0.02 eV by which relaxing widened it at the cell's k-point. These values leave out spin–orbit coupling, which narrows the ground state's gap by 0.04 eV.", "As the Fermi level rises through the gap, the defect's charge goes from +2 to +1, then 0, then −1. (+2/+1) lies 0.31 eV above the valence-band top and 3.60 eV below the conduction-band bottom. (+1/0) lies 0.66 eV above the valence-band top and 3.24 eV below the conduction-band bottom. (0/−1) lies 0.89 eV above the valence-band top and 3.01 eV below the conduction-band bottom.", "Counting from the valence-band top, the study from r²SCAN's energies, in HSE06's gap of 3.88 eV on r²SCAN's structure, has (+2/+1) at 0.85 eV; (+1/0) at 1.11 eV; (0/−1) at 1.31 eV.", "At a charge of +2, it has 6 O at 1.66 to 2.05 Å, where Ti had 6 O at 1.88 to 2.10 Å. At a charge of +1, with one unpaired electron and 82% of the atoms' spin on one Cr, it has 6 O at 1.62 to 2.09 Å, where Ti had 6 O at 1.88 to 2.10 Å. At a charge of 0, with two unpaired electrons and 92% of the atoms' spin on one Cr, it has 6 O at 1.81 to 2.02 Å, where Ti had 6 O at 1.88 to 2.10 Å. At a charge of −1, with three unpaired electrons and 98% of the atoms' spin on one Cr, it has 6 O at 2.00 to 2.03 Å, where Ti had 6 O at 1.88 to 2.10 Å.", "The defect's own relaxation in HSE06 gained 0.07 eV at +2, 0.05 eV at +1, 0.04 eV at 0 and 0.03 eV at −1.", "At a charge of 0 the defect can capture an electron from the conduction-band bottom, which frees 3.01 eV. Its luminescence isn't settled, since its levels aren't, so these numbers are only for information. The atoms then move, by 2.9 amu^½ Å in mass-weighted distance, and give 1.05 eV to phonons, so the emission peaks at 1.97 eV. Of that relaxation, 0.34 eV is the correction for the cell's size, mostly for the ions' polarisation beyond it. The motion and its forces are only those within the cell. By the forces that set off that motion, the phonons' mean energy is 78 meV, and so the Huang–Rhys factor is 13. That makes the band 0.67 eV wide at half its height in the cold, and 0.71 eV at 300 K. The two states' parabolas cross 0.92 eV up, which is the classical barrier to capture without light. Any error in HSE06's gap passes into these energies.", "No functional gave this defect settled charges or levels, so there are none to compare.", "The remaining notes are on the crystal's structure and ground state.", "Another structure of this formula, one from the Materials Project in space group P4mm, lies 10 meV per atom below the crystal."]}, "run_times": {"this_property": ["Our DFT code, r²SCAN single point (10 atoms, 4×4×4 k-mesh): 6 s on 4 vCPUs (AMD EPYC).", "Our DFT code, HSE06 single point with band energies (10 atoms, 50 k-points, bands at 3 k-points): 34 s on 16 vCPUs (AMD EPYC).", "Our DFT code, r²SCAN single point with band energies (10 atoms, 5×5×5 k-mesh, bands at 4 k-points): 7 s on 4 vCPUs (AMD EPYC).", "Our DFT code, r²SCAN DFPT Γ-point phonons, permittivity and Born charges with their ground state (10 atoms, 4×4×4 k-mesh, further k-points of its own for the field's response): 17 s on 16 vCPUs (AMD EPYC).", "Our DFT code, r²SCAN DFPT Γ-point phonons with their ground state (10 atoms, 320 k-points): 36 s on 16 vCPUs (AMD EPYC).", "pydefect, finite-size charge corrections, 30 runs: 2 to 3 s each on 4 vCPUs (AMD EPYC), summing to 78 s.", "Its runs, timed or not, include those on the perfect crystal, and the semilocal search for the defect's structures."]}}